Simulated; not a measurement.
{"material": "amorphous SiO₂/largely crystalline HfO₂ with an oxide layer of 50% Ce and 50% Y", "family": "dipole layers between amorphous silica and largely crystalline hafnia", "design": {"dopant": "Y", "codopant": "Ce", "share": 50}, "added_cations_1e14_per_cm2": {"Ce": 3.63, "Y": 3.63}, "method": "Learned potentials made this structure. NEP89 quenched the two films, and PET-MAD relaxed them, and then, with every mass set to 25 u, melted the middle of the stack at 5000 K, held it at 3200 K for 4.5 ps, cooled it to 1400 K in 9 ps and then to 100 K, and relaxed it. r²SCAN at 500 eV (PAW, Γ point, dipole correction) then relaxed it for up to 12 steps, towards 0.12 eV/Å. Atoms tagged 0 stayed where the potentials put them, and those tagged 2 moved as one body. The undoped stacks' and crystalline oxides' values were calculated beforehand in the DFT code, with the same PAW files. A threshold shift is the vacuum step of a blank, which is the same stack with a layer of HfO₂, less this stack's.", "check_against_measurements": "This method missed its check: for six elements, differences between mean shifts were 0.32 V off, where 0.25 was allowed and predicting no change gives 0.44. That supports a large change's direction, and not its size. The other quantities are unchecked. No measured shift was compared for Ce. Measured with Y alone, in other stacks: −0.14 V for 0.1 nm of its oxide, and −0.22 V for 0.7 nm (Zheng et al., IEEE Transactions on Electron Devices, 2022).", "limits": "There is no silicon channel, gate metal or fixed charge, and the layer was put at the interface by hand. The potentials have no explicit long-range electrostatics. PET-MAD's energies favour large dipoles more than r²SCAN's do, so it probably exaggerates differences between layers. The slab's free faces can set its gap. The melt's height is fixed by an assumed volume for each oxide, which the added thickness mostly repeats.", "note": "This is one small glass. Its step scatters from glass to glass by 0.6 to 1.2 V, depending on the layer, so only the mean of many is a prediction. A state's shares are as the DFT code divides it among the atoms, and another division would give other shares.", "zero_of_the_shifts": "The blank only adds HfO₂ to HfO₂, which should shift nothing, yet its vacuum step lies 0.26 ± 0.05 V from that of the stack with no layer, for an unknown cause. So the zero of these shifts is unsure by about that much, and those from the blank were mostly more negative than the measured ones.", "threshold_shift_of_all_cells_V": {"mean": -0.413, "standard_error": 0.062, "cells": 125, "mean_from_the_stack_with_no_layer": -0.145}, "r2SCAN": {"vacuum_step_hafnia_less_silica_eV": -1.427, "slab_gap_eV": 1.723, "highest_filled_state_shares": {"O": 0.96, "Si": 0.0, "Hf": 0.04, "Y": 0.0, "Ce": 0.0}, "lowest_empty_state_shares": {"O": 0.04, "Si": 0.0, "Hf": 0.0, "Y": 0.0, "Ce": 0.96}, "threshold_shift_V": 0.16, "largest_force_left_eV_per_angstrom": 0.739, "dopants": {"Ce": {"effective_coordination_number": 4.91, "oxygen_bond_angstrom": 2.23, "share_of_its_oxygens_on_Si": 0.35, "share_of_its_oxygens_on_Hf": 0.6}, "Y": {"effective_coordination_number": 5.76, "oxygen_bond_angstrom": 2.288, "share_of_its_oxygens_on_Si": 0.4, "share_of_its_oxygens_on_Hf": 0.65}}, "Si_O_Si_bridges": 42, "oxygens_on_one_Si": 13, "O_O_bonds": 0}, "structure_from_the_learned_potentials": {"cell_angstrom": [10.5, 10.5, 29.0], "elements": "O O Si O O O O O O Si Si O Si Si Si O O O Si O O O Si O O O Si Si O O Si O O O Si O Si O O Si O O O O O Si O Si O Si Si O O Si Si Si O O O O O Si O O O O Si Si O O O O Hf O O Hf Hf O O Hf O O O Hf O O O O O O O O O Hf O O O Hf Hf O O Hf O Hf O O Hf O Hf O Hf O O O Hf O Hf Hf O O O O O Hf Hf O Hf Hf Hf Hf O O O O O O Hf O O O O Hf O O O O O Y O O O O Y Y O O O Ce O O Ce Y O O Ce Ce", "tags": "0111101110000010111110111110000101101110001000100110001101101110110101012112212111112221121122221122211112222121211112222211211211111122112222221111111111111111111111", "positions_angstrom": [[4.499, 5.243, 7.842], [2.008, 2.548, 9.454], [9.677, 4.572, 13.102], [7.43, 1.814, 14.85], [1.466, 6.36, 12.342], [5.368, 9.921, 7.671], [8.489, 4.752, 10.743], [6.188, 1.211, 12.26], [10.197, 6.639, 10.301], [0.792, 3.009, 8.492], [7.914, 2.068, 6.218], [8.447, 5.785, 8.351], [2.76, 0.124, 5.477], [0.438, 2.083, 5.707], [8.676, 6.123, 9.917], [2.792, 8.955, 5.064], [2.993, 5.424, 14.45], [8.755, 1.444, 11.207], [1.468, 8.25, 15.58], [1.606, 7.834, 17.114], [10.371, 8.54, 12.228], [0.823, 3.657, 5.323], [4.008, 8.564, 10.584], [6.338, 0.641, 9.646], [7.701, 7.308, 10.424], [7.198, 2.85, 10.343], [3.044, 3.301, 10.434], [3.788, 9.513, 7.865], [1.086, 4.467, 7.773], [6.609, 2.054, 5.213], [2.963, 7.455, 5.895], [3.997, 7.144, 9.807], [4.731, 3.863, 5.587], [3.052, 4.842, 9.984], [4.316, 5.649, 9.396], [4.02, 1.155, 5.059], [1.573, 5.87, 13.893], [4.592, 2.794, 10.352], [5.555, 8.756, 10.984], [8.201, 5.135, 6.894], [9.337, 1.757, 5.464], [6.716, 5.608, 6.325], [9.458, 6.139, 12.806], [8.079, 3.522, 6.922], [2.84, 0.066, 7.097], [6.01, 0.874, 8.087], [5.711, 5.147, 10.084], [5.057, 2.26, 5.745], [9.622, 5.495, 6.124], [8.906, 3.109, 10.656], [5.884, 3.713, 10.816], [3.342, 8.028, 7.372], [1.396, 0.926, 5.017], [5.08, 5.308, 6.312], [0.055, 7.028, 11.84], [8.756, 2.714, 14.982], [7.493, 1.018, 7.408], [9.992, 3.405, 12.014], [5.86, 3.941, 12.414], [1.676, 6.366, 5.912], [2.594, 3.181, 11.974], [7.0, 8.318, 11.484], [9.907, 3.016, 9.361], [4.261, 6.503, 5.514], [3.515, 9.624, 9.452], [0.765, 6.979, 14.797], [0.707, 5.04, 6.261], [7.174, 0.858, 11.019], [0.707, 1.94, 7.289], [0.63, 4.467, 13.939], [5.08, 1.998, 7.358], [7.764, 9.793, 11.469], [9.06, 4.691, 22.444], [5.988, 0.351, 17.541], [5.481, 0.704, 20.153], [3.808, 2.104, 23.549], [7.308, 2.105, 23.551], [9.248, 2.945, 16.477], [5.558, 6.054, 23.924], [1.406, 2.402, 13.308], [2.238, 2.118, 19.95], [4.182, 8.199, 19.585], [7.21, 9.027, 19.0], [2.293, 8.854, 18.76], [0.304, 8.828, 22.168], [9.061, 3.249, 23.973], [3.808, 8.827, 22.165], [0.402, 4.817, 18.173], [6.006, 5.855, 15.325], [3.812, 6.105, 21.966], [9.862, 7.614, 19.516], [0.914, 9.737, 15.203], [7.303, 8.826, 22.166], [9.053, 9.94, 22.451], [7.306, 6.107, 21.966], [9.054, 0.805, 23.924], [2.031, 7.085, 19.644], [0.33, 5.984, 19.868], [5.556, 9.943, 22.454], [7.313, 3.577, 22.158], [2.057, 3.246, 23.967], [0.491, 0.825, 19.919], [5.085, 4.365, 20.173], [6.928, 10.45, 15.722], [9.24, 4.691, 20.256], [0.309, 6.108, 21.964], [5.561, 4.693, 22.442], [5.557, 0.808, 23.93], [0.305, 7.35, 23.554], [8.831, 7.75, 16.661], [3.807, 7.351, 23.554], [5.132, 0.376, 14.833], [9.052, 8.495, 23.978], [1.916, 2.18, 16.896], [9.038, 3.819, 18.42], [1.978, 10.012, 20.376], [9.113, 8.868, 18.257], [0.307, 2.104, 23.548], [2.056, 6.051, 23.92], [3.811, 3.575, 22.156], [2.057, 0.805, 23.921], [0.304, 0.856, 21.965], [5.226, 6.625, 18.029], [7.253, 0.7, 19.232], [7.303, 7.351, 23.555], [3.327, 5.026, 17.902], [1.992, 3.514, 18.392], [2.056, 9.938, 22.449], [5.441, 8.76, 18.106], [3.819, 6.104, 19.667], [6.085, 8.515, 16.114], [7.67, 4.984, 17.561], [2.148, 4.734, 20.306], [2.927, 1.679, 14.333], [3.814, 0.856, 21.967], [2.056, 8.494, 23.977], [4.22, 2.282, 20.327], [10.439, 2.265, 18.68], [7.304, 0.857, 21.967], [0.309, 3.576, 22.154], [5.554, 8.498, 23.983], [2.06, 4.69, 22.442], [9.057, 6.053, 23.922], [5.559, 3.251, 23.969], [7.394, 2.642, 18.837], [4.182, 2.575, 18.376], [3.002, 8.274, 14.942], [2.824, 9.988, 13.54], [8.526, 4.104, 14.143], [8.262, 9.523, 14.546], [9.082, 0.018, 20.113], [0.51, 10.03, 18.256], [3.932, 1.25, 16.598], [9.56, 10.355, 12.873], [10.021, 1.816, 14.378], [6.994, 7.67, 12.969], [3.642, 9.713, 17.546], [4.243, 6.56, 15.846], [1.136, 0.642, 12.581], [3.153, 8.786, 11.896], [7.774, 7.295, 14.915], [0.07, 1.009, 16.587], [5.141, 3.082, 15.902], [8.527, 0.186, 17.252], [5.8, 4.202, 17.723], [5.311, 2.438, 13.792]]}, "structure_after_r2SCAN": {"cell_angstrom": [10.5, 10.5, 29.0], "elements": "O O Si O O O O O O Si Si O Si Si Si O O O Si O O O Si O O O Si Si O O Si O O O Si O Si O O Si O O O O O Si O Si O Si Si O O Si Si Si O O O O O Si O O O O Si Si O O O O Hf O O Hf Hf O O Hf O O O Hf O O O O O O O O O Hf O O O Hf Hf O O Hf O Hf O O Hf O Hf O Hf O O O Hf O Hf Hf O O O O O Hf Hf O Hf Hf Hf Hf O O O O O O Hf O O O O Hf O O O O O Y O O O O Y Y O O O Ce O O Ce Y O O Ce Ce", "tags": "0111101110000010111110111110000101101110001000100110001101101110110101012112212111112221121122221122211112222121211112222211211211111122112222221111111111111111111111", "positions_angstrom": [[4.499, 5.243, 7.842], [2.037, 2.537, 9.411], [9.846, 4.414, 13.223], [7.571, 1.702, 14.976], [1.515, 6.255, 12.228], [5.368, 9.921, 7.671], [8.496, 4.746, 10.72], [6.377, 1.157, 12.332], [10.145, 6.68, 10.336], [0.792, 3.009, 8.492], [7.914, 2.068, 6.218], [8.447, 5.785, 8.351], [2.76, 0.124, 5.477], [0.438, 2.083, 5.707], [8.642, 6.125, 9.912], [2.792, 8.955, 5.064], [3.337, 5.314, 14.097], [8.866, 1.432, 11.102], [1.867, 8.009, 15.661], [1.782, 7.512, 17.172], [10.231, 8.347, 12.497], [0.823, 3.657, 5.323], [4.034, 8.542, 10.578], [6.309, 0.705, 9.651], [7.629, 7.291, 10.385], [7.201, 2.806, 10.516], [3.024, 3.278, 10.445], [3.788, 9.513, 7.865], [1.086, 4.467, 7.773], [6.609, 2.054, 5.213], [2.963, 7.455, 5.895], [4.12, 7.125, 9.806], [4.731, 3.863, 5.587], [3.09, 4.828, 10.02], [4.36, 5.612, 9.406], [4.02, 1.155, 5.059], [1.854, 5.744, 13.75], [4.567, 2.739, 10.465], [5.565, 8.855, 10.985], [8.201, 5.135, 6.894], [9.337, 1.757, 5.464], [6.716, 5.608, 6.325], [9.554, 5.955, 12.862], [8.079, 3.522, 6.922], [2.84, 0.066, 7.097], [6.01, 0.874, 8.087], [5.728, 5.055, 10.106], [5.057, 2.26, 5.745], [9.622, 5.495, 6.124], [8.956, 3.131, 10.676], [5.848, 3.668, 10.926], [3.342, 8.028, 7.372], [1.396, 0.926, 5.017], [5.08, 5.308, 6.312], [0.067, 6.917, 11.878], [8.952, 2.528, 15.112], [7.493, 1.018, 7.408], [9.999, 3.344, 12.039], [5.796, 3.904, 12.521], [1.676, 6.366, 5.912], [2.452, 3.117, 11.934], [7.033, 8.4, 11.409], [9.925, 3.053, 9.36], [4.261, 6.503, 5.514], [3.498, 9.593, 9.457], [1.127, 6.846, 14.734], [0.707, 5.04, 6.261], [7.243, 0.929, 10.964], [0.707, 1.94, 7.289], [0.86, 4.358, 13.928], [5.08, 1.998, 7.358], [7.863, 9.824, 11.292], [9.054, 4.226, 22.574], [6.071, 0.014, 17.556], [5.492, 0.221, 20.254], [3.803, 1.64, 23.679], [7.303, 1.64, 23.681], [9.435, 2.623, 16.623], [5.552, 5.589, 24.054], [1.581, 2.257, 13.408], [2.278, 1.673, 20.076], [4.325, 7.557, 19.468], [7.221, 8.576, 18.885], [2.407, 8.438, 18.849], [0.299, 8.363, 22.298], [9.055, 2.784, 24.103], [3.802, 8.362, 22.295], [0.412, 4.406, 18.339], [6.881, 5.82, 14.792], [3.806, 5.64, 22.095], [9.793, 7.169, 19.552], [1.336, 9.533, 15.341], [7.297, 8.361, 22.296], [9.047, 9.475, 22.581], [7.3, 5.642, 22.095], [9.048, 0.34, 24.053], [1.987, 6.75, 19.869], [0.291, 5.586, 20.002], [5.55, 9.478, 22.584], [7.307, 3.112, 22.287], [2.052, 2.782, 24.097], [0.506, 0.36, 20.038], [5.11, 3.957, 20.328], [7.108, 10.281, 15.794], [9.248, 4.248, 20.402], [0.303, 5.643, 22.094], [5.555, 4.228, 22.572], [5.551, 0.344, 24.06], [0.299, 6.885, 23.684], [9.169, 7.555, 16.554], [3.801, 6.886, 23.684], [5.296, 0.241, 14.911], [9.046, 8.03, 24.108], [2.002, 1.817, 16.978], [9.033, 3.374, 18.579], [2.014, 9.567, 20.488], [9.193, 8.49, 18.287], [0.301, 1.639, 23.678], [2.05, 5.586, 24.05], [3.805, 3.11, 22.285], [2.051, 0.34, 24.051], [0.298, 0.392, 22.094], [5.212, 6.304, 17.338], [7.255, 0.242, 19.313], [7.297, 6.886, 23.685], [3.361, 4.541, 18.268], [1.954, 3.069, 18.55], [2.05, 9.474, 22.579], [5.49, 8.276, 17.92], [3.684, 5.633, 19.908], [6.392, 8.338, 15.905], [7.677, 4.571, 17.781], [2.079, 4.33, 20.479], [3.185, 1.583, 14.286], [3.808, 0.392, 22.096], [2.05, 8.029, 24.106], [4.262, 1.81, 20.443], [10.514, 1.841, 18.817], [7.298, 0.392, 22.097], [0.303, 3.112, 22.283], [5.548, 8.033, 24.113], [2.054, 4.226, 22.572], [9.051, 5.588, 24.052], [5.553, 2.786, 24.098], [7.435, 2.182, 18.993], [4.289, 2.124, 18.508], [3.393, 8.095, 15.008], [3.008, 9.851, 13.619], [8.785, 3.942, 14.332], [8.621, 9.622, 14.556], [9.089, -0.445, 20.185], [0.58, 9.615, 18.354], [4.043, 0.924, 16.703], [9.658, 10.4, 12.706], [10.192, 1.668, 14.415], [7.08, 7.864, 12.927], [3.75, 9.406, 17.676], [5.04, 6.446, 15.111], [1.302, 0.49, 12.667], [3.178, 8.656, 11.916], [8.468, 7.402, 14.589], [0.18, 0.615, 16.661], [5.211, 2.977, 16.032], [8.627, -0.132, 17.35], [5.74, 3.928, 17.919], [5.497, 2.319, 13.925]]}, "run_times": ["melt and quench of 2 cells with the learned potential PET-MAD, 64 runs (166 atoms): 2,122 to 6,489 s each on 4 vCPUs (AMD EPYC, Intel Xeon).", "r²SCAN relaxation, 128 runs (166 atoms): 437 to 18,633 s each on 16 vCPUs (AMD EPYC, Intel Xeon).", "HSE06 single point, 4 runs (166 atoms): 492 to 839 s each on 16 vCPUs (AMD EPYC)."]}